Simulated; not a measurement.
{"formula": "BaS", "space_group": "Fm-3m", "property": "the electronic and static permittivities, Born charges and optical vibrations at Γ", "method": {"name": "the dielectric response, starting from the crystal as relaxed in PBEsol", "program": "our DFT code", "run_in": "PBEsol", "as_run": ["Our DFT code calculated the response to a field and the vibrations at Γ by perturbation theory in PBEsol, for the relaxed crystal."], "by_quantity": ["birefringence: PBEsol, of the electrons alone, at long wavelengths; in size", "refractive index: PBEsol, of the electrons alone, at long wavelengths"], "in_general": "Perturbation theory gives the electronic permittivity and, except in most magnets, the Born charges. Where it can't take the ground state's functional, another stands in. Harmonic vibrations give the ions' part. Against measurements, r²SCAN's electronic permittivity was typically 5% off (HSE06's 2%), at worst 31% high or 66% low, and the top frequency 3%. Across 120 crystals, r²SCAN's static permittivity was typically 4% off below 20, and 21% above. Our DFT code gives the electrons' response and force constants. A repeat uses VASP. Our own scripts take slopes where runs give only forces or Berry phases, impose symmetry and sum rules, find the modes, and apply Gonze and Lee's formulas."}, "notes": ["Our DFT code calculated the response to a field and the vibrations at Γ by perturbation theory in PBEsol, for the relaxed crystal."], "values": {"electronic_permittivity": 4.99, "static_permittivity": 14.8, "refractive_index": 2.233, "birefringence": 0, "lowest_optical_vibration_at_Γ_in_cm⁻¹": 145, "highest_vibration_at_Γ_without_the_longitudinal_shift_in_cm⁻¹": 145, "highest_vibration_at_Γ_with_the_longitudinal_shift_in_cm⁻¹": 249}, "structure": {"cell": {"a": 6.332}, "sites": [["Ba", "4a", 0, 0, 0], ["S", "4b", 0.5, 0.5, 0.5]], "relaxed_in": "PBEsol", "starting_structure": "a measured one from the Crystallography Open Database"}, "notes_on_the_results": {"notes": ["Electronic permittivity ε∞, with the ions held: 4.99. Well below the gap and above the vibrations, the mean gives a refractive index of 2.233.", "Born charges in e, as means over directions: Ba +2.62, S −2.62.", "Static permittivity, with the ions free and the cell held: 14.8. The ions' part comes from the vibration at 145 cm⁻¹, whose kinetic energy is 81% S and 19% Ba.", "Optical vibrations at Γ, without the longitudinal shift, in cm⁻¹: 145* (×3). Those marked * are infrared-active. With the field that a long polar wave brings, the highest frequency in any direction is 249 cm⁻¹."]}, "run_times": {"this_calculation": ["Our DFT code, PBEsol DFPT Γ-point phonons, permittivity and Born charges with their ground state (2 atoms, 6×6×6 k-mesh, 6×6×6 k-mesh for the field's response in a reduced basis): 8 s on 4 vCPUs (Intel Xeon)."]}}